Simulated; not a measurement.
{"formula": "LaCuZn2", "space_group": "Cmcm", "property": "optical response and colour of a metal", "method": {"name": "r²SCAN", "program": "dft", "known_error": "In our tests on 21 metals, its reflectance near 633 nm missed the measured one by 4 percentage points in the median, but by 19 to 28 in copper, TiN and AuAl₂, and in an earlier test by 38 in VN."}, "notes": ["The spectrum is that of independent particles, without local fields or spin–orbit coupling. The free electrons' damping isn't calculated, but taken as 0.1 eV. The transitions between bands are smeared by 0.1 eV, and their lifetimes, which would smooth peaks and dips, are left out.", "A reflectance is a flat surface's at normal incidence, and the colour is that of its mirror reflection in daylight. They and ε are means over polarisations. The film is free-standing and has that mean ε, and the sunlight is AM1.5G. The sphere is far smaller than the wavelength, and a value for a range is a mean over photon energy.", "r²SCAN puts the filled d bands of Cu too high, so any transitions from them begin too low, in a true metal by some tenths of an eV. r²SCAN misplaces the f levels of La, so the transitions from or to them are unreliable.", "The lowest plasmon is taken as the first energy at which ε₁ rises through zero with an ε₂ under 2, or under 5 if that zero is sharp. The strongest peak of energy loss can lie far higher. Over 8 eV ε₁ often grazes zero, so the plasmon can be many eV wide, and another zero could have counted. Its energy hasn't been tested against measurement."], "structure": {"cell": {"a": 4.403, "b": 9.796, "c": 7.039}, "sites": [["La", "4c", 0, 0.0733, 0.25], ["Cu", "4c", 0, 0.784, 0.25], ["Zn", "8f", 0, 0.3573, 0.0608]], "relaxed_in": "r²SCAN", "starting_structure": "a calculated one from the Alexandria database"}, "values": {"unscreened_plasma_energy_of_free_electrons_eV": 3.58, "least_unscreened_plasma_energy_over_polarisations_eV": 3.26, "polarisation_of_plasmon_and_onset": "along a", "lowest_plasmon_eV": 12.57, "interband_onset_eV": null, "reflectance_percent": {"450 nm": 60, "550 nm": 65, "633 nm": 62, "650 nm": 61}, "permittivity_at_633_nm": {"ε1": -4.1, "ε2": 31}, "interband_ε2": {"0.5 eV": 69, "0.75 eV": 54, "1 eV": 41, "1.25 eV": 28, "1.5 eV": 28, "2 eV": 30, "3 eV": 12, "5 eV": 7.0}, "plasmonic_quality_−ε1/ε2_at_633_nm": 0.13, "colour_CIELAB": {"L*": 84, "a*": -2, "b*": 3, "C*": 4}, "sunlight_absorbed_by_an_opaque_piece_percent": 37, "daylight_through_a_10_nm_film_percent": 17, "width_of_hyperbolic_range_eV": 0.0, "absorption_of_a_small_sphere_in_water_um2_per_um3": {"400 to 700 nm": 14, "700 to 1350 nm": 4.7}, "mean_interband_ε2_from_800_to_2500_nm": 42}, "ground_state": {"method": "r²SCAN", "program": "dft", "energy_above_hull_meV_per_atom": 21, "magnetic_order": "none"}, "notes_on_the_results": {"notes": ["The free electrons' plasma energy is 3.58 eV (3.9 along a, 3.3 along b and 3.5 along c). The plasmon is given for light polarised along a, where the crystal conducts best. That polarisation's ε₁ first rises through zero at 4.13 eV, but with an ε₂ of 5.2 that is too damped to count as a plasmon. The lowest zero that is sharp, or has little loss, is the plasmon at 12.57 eV.", "For light polarised along a, the ε₂ of the transitions between bands is already over 1 at 0.3 eV, the lowest energy that is looked at, so no onset is given. A clear window, in which it stays under 1 just above the plasmon, is looked for only where the plasmon lies under 5 eV.", "At 633 nm, depending on the polarisation, it reflects 59% along a, 67% along b and 60% along c, a contrast of 8 points.", "The absorption of a small sphere of it in water has no strong, clear peak between 0.5 and 5 eV, but rises to 73 μm² per μm³ by 5 eV. The sphere's plasmon needs ε₁ near −3.5 and a small ε₂.", "From 1.01 eV to 1.86 eV, ε₁ is negative for one polarisation and positive for another, and that is the widest of several such stretches. But to count as hyperbolic it has to be larger in size than ε₂ in both, and no such range is 0.05 eV wide. Within that stretch it comes nearest at 1.43 eV, where ε is −7.9 + 25i along a, 8.1 + 37i along b and 6.3 + 20i along c."]}, "run_times": {"this_property": ["r²SCAN single point with independent-particle optics (8 atoms, 360 k-points, 125 bands, k·p interpolation between the k-points): 2.0 min on 4 vCPUs (AMD EPYC)."]}}